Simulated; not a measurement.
{"compound": "GeH4", "formula": "H4Ge", "g_per_mol": 76.7, "smiles": "[GeH4]", "crystal": "The start is a measured structure (at 5 K, deuterated, Maley et al., 2008, doi:10.1107/S0108768108010379; COD 2104155). As it's used here, it's in P2_12_12_1 and is made of molecules, with 4 H4Ge in a primitive cell.", "method": "Plane-wave PAW DFT in VASP 6.6.1, at 520 eV, without spin–orbit coupling. rev-vdW-DF2 relaxed the crystal, with its cell and in its starting symmetry unless a mode at Γ proved clearly unstable, and the free molecule. r²SCAN-D4, r²SCAN+rVV10 and, in all but the dearest crystals, PBE0-D4 are single points on those structures. The compound is taken to stay this crystal and to evaporate whole: melting, other crystal forms, the loss of a ligand and decomposition weren't calculated, so a value doesn't show that it can be sublimed. Each molecule is in a cube that keeps it over 9 Å from its images, with a dipole correction. The crystal's k-mesh is 4×2×2 for its energies, in a primitive cell of 4.6×7.4×8.2 Å. PBE0's exact exchange is cut off at 7 Å in both phases. No larger or smaller molecule was tried in the vapour. Every method shares rev-vdW-DF2's harmonic vibrations. The crystal has no thermal expansion or disorder, which overstates the entropy of sublimation and the pressure. The gas is ideal, with one conformer and any mirror image. Above its melting point the real pressure is the liquid's, which is lower. The vibrations come from finite differences, of 0.015 Å in the gas and 0.015 Å in the crystal, in a cell of 80 atoms at one k-point, with Phonopy and no dipole–dipole correction. Imaginary modes count as real, and none as under 8 cm⁻¹.", "known_errors": ["In a check against measurements, rev-vdW-DF2 met our marks for enthalpies and temperatures, but missed our mark for changes between like compounds. They're mostly halides, carbonyls, cyclopentadienyls and β-diketonates, with no amide or alkoxide. Some vibrations, single points and gases' shapes were redone after its first scores.", "On 69 measured crystals the enthalpy's mean error was 13% in rev-vdW-DF2, 13% in r²SCAN-D4, 19% in r²SCAN+rVV10 and 11% in PBE0-D4, with biases of +8%, +3%, +17% and +3%. Part of that is the measurements', as two of one compound differ by 13% on average, in the 39 that have several. In rev-vdW-DF2 the change between 92 like pairs was off by 14 kJ/mol (81% of its mean size), with the right sign in 40 of the 53 changes of 10 kJ/mol or more.", "On 29, the kelvins at which a measured pressure is reached were off by 8%, 12%, 8% and 12%, in that order of methods, and the pressures by a mean 1.0, 1.6, 1.0 and 1.7 powers of ten. For the 16 metal-organics, hypothetical packings included, log10 of the calculated pressure over the measured one averaged +1.2, +1.9, +0.1 and +2.4, and 9 M(acac)3's entropies of sublimation were 12 to 20% too high, which r²SCAN+rVV10's high enthalpies offset.", "Hypothetical packings were off by 24% in 25 enthalpies and 15% in 6 temperatures, in rev-vdW-DF2. The worst temperature, ZrBr4's, was off by -44%.", "A second DFT program, our DFT code, repeated 44 early crystals' static energies on the same structures. It differed by a mean 1.5% in r²SCAN+rVV10, but was always lower in rev-vdW-DF2: by 4 to 7% for compounds with carbon, and by up to 18% for halides.", "In small crystals, 680 eV (six tested) or finer grids (five) moved the static energies by 0.6% at most. Another 3 Å on the least vacuum and the mesh's least repeat (eleven) moved them by up to 0.3%, or 2% in SbI3. A larger cell for the vibrations moved six crystals' entropies by up to 1.6%, and their lowest optical modes by up to 7%, but in 39 whose first cell had forces of over 0.04 eV/Å it moved the entropy by up to 6%, and in 17 of those a low mode by 10 to 58%. ", "For a random 30 early molecules of over 35 atoms, a longer search of the gas's shapes, from another seed, gained at most 0.6 kJ/mol (0.3% of the static energy). "], "spin": {"net_unpaired_electrons": "0", "about": "No other spin of the crystal's own molecule was calculated."}, "sublimation": [{"change": "GeH4, crystal → GeH4, gas", "static_energy_kJ_per_mol": {"rev-vdW-DF2": 19.1, "r²SCAN-D4": 17.4, "r²SCAN+rVV10": 19.8, "PBE0-D4": 22.1, "range": "4.7 kJ/mol, 24% of their mean size"}, "enthalpy_at_298_K_kJ_per_mol": {"rev-vdW-DF2": 14.4, "r²SCAN-D4": 12.7, "r²SCAN+rVV10": 15.1, "PBE0-D4": 17.4, "range": "4.7 kJ/mol, 32% of their mean size"}, "entropy_at_298_K_and_1_bar_J_per_mol_K": 108, "zero_point_change_kJ_per_mol": -2.6}], "vapour_pressure_over_the_crystal": {"°C": [-175, -125, 25], "log10_Pa": {"r²SCAN-D4": [3.2, 5.9, 8.4], "r²SCAN+rVV10": [1.9, 5.1, 8.0], "PBE0-D4": [0.7, 4.3, 7.6]}, "K_at_which_it_is_133_Pa_(1_Torr)": {"rev-vdW-DF2": 97, "r²SCAN-D4": 87, "r²SCAN+rVV10": 100, "PBE0-D4": 113, "range": "26 K, 26% of their mean size"}}, "parts_of_the_first_static_energy_kJ_per_mol": {"parting_the_rigid_molecules_in_rev-vdW-DF2": 19.2, "their_relaxing_in_the_gas_in_rev-vdW-DF2": 0.0, "the_D4_term_of_r²SCAN-D4": 10.5, "the_D4_term_of_PBE0-D4": 22.5}, "in_rev-vdW-DF2": {"crystal": {"density_g_per_cm3": 1.83, "short_contacts_between_molecules_Å": {"Ge···Ge": 4.2, "Ge···H": 3.37, "H···H": 2.56}, "lowest_optical_modes_at_Γ_cm-1": "11i 26 34 41 46 48 51 55 60 60 75 80", "space_group": "P2_12_12_1", "hall_symbol": "P 2ac 2ab", "cell_Å_and_degrees": [4.581, 7.408, 8.201, 90.0, 90.0, 90.0], "fractional_sites": "Ge 0.8506 0.4929 0.8565; H 0.6170 0.6356 0.8197; H 0.7024 0.3158 0.9075; H 0.0356 0.4598 0.7031; H 0.0493 0.5597 0.9948"}, "gas": {"GeH4": {"search": "The learned potential OrbMol-v2 relaxed 8 shaken starts, with any groups turned, and no other isomer tried. DFT relaxed the shape that it has in the crystal's start, and the potential's lowest. They ended within 0.3 kJ/mol.", "dipole_D": 0.0, "symmetry_within_0.3_Å": {"symmetry_number": 12}, "lowest_modes_cm-1": "792 792 792 906 906 2084 2104 2104 2104", "structure_Å": "Ge 0.000 0.000 0.000; H 1.023 0.863 -0.747; H -0.957 0.905 0.783; H -0.797 -0.835 -1.008; H 0.731 -0.933 0.971"}}}, "run_times": ["r²SCAN single point on a molecule, to choose its spin, in VASP (5 atoms): 32 s on 16 vCPUs (AMD EPYC).", "rev-vdW-DF2 relaxation of a crystal and its cell in VASP (20 atoms): 42 s on 16 vCPUs (AMD EPYC).", "rev-vdW-DF2 force constants of a crystal by finite differences in VASP (80 atoms): 791 s on 16 vCPUs (AMD EPYC).", "phonons and free energies from the force constants, in Phonopy (20 atoms): 3 s on 4 vCPUs (AMD EPYC).", "single points on a crystal, up to r²SCAN+rVV10, in VASP (20 atoms): 50 s on 16 vCPUs (Intel Xeon).", "single points on a crystal, up to PBE0, in VASP (20 atoms): 88 s on 16 vCPUs (AMD EPYC).", "rev-vdW-DF2 single point on a molecule in its crystal's shape, in VASP (5 atoms): 59 s on 16 vCPUs (AMD EPYC).", "a search of a molecule's shapes, with the learned potential OrbMol-v2 (5 atoms): 10 s on 8 vCPUs (AMD EPYC).", "rev-vdW-DF2 relaxation of a molecule in VASP, 2 runs (5 atoms): 62 to 117 s each on 16 vCPUs (AMD EPYC).", "rev-vdW-DF2 force constants of a molecule by finite differences in VASP (5 atoms): 277 s on 16 vCPUs (AMD EPYC).", "single points on a molecule, up to r²SCAN+rVV10, in VASP (5 atoms): 132 s on 16 vCPUs (AMD EPYC).", "single points on a molecule, up to PBE0, in VASP (5 atoms): 64 s on 16 vCPUs (Intel Xeon)."]}